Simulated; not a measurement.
{"formula": "GeSiON2", "space_group": "Cm", "property": "Pockels effect", "method": {"name": "r²SCAN perturbation theory for χ⁽²⁾, the Raman tensors, the Born charges and the vibrations at Γ, in a clamped cell at 0 K and at low optical frequency", "program": "The DFT code, with our own scripts for combining those by Veithen, Gonze and Ghosez's formula", "known_error": "In our tests on ten bulk crystals with gaps over 1.5 eV in r²SCAN, a main entry was typically 16% from the measured one and 0.6 to 1.3 times it, but three or four times off against films of AlN and GaN, and other entries were rougher."}, "notes": ["r is in Voigt's notation, with x, y and z along a, b and c. Symmetry gives the entries that aren't listed, and all change sign in the inverted crystal.", "Each largest value is over all polarisations of the light and directions of the field. The field's sense, which isn't given, is the one that makes r positive, and its parts' signs follow that.", "A field E changes the refractive index n by −n³rE/2.", "The electrons' and the ions' parts are given for the six largest entries only.", "The remaining notes are on the crystal's structure and ground state.", "The gap in r²SCAN is typically 20 to 30% too narrow, by our tests."], "structure": {"cell": {"a": 5.623, "b": 9.077, "c": 4.987, "beta": 90.49}, "sites": [["Ge", "4b", 0, 0.1781, 0], ["Si", "4b", 0.195, 0.3266, 0.4952], ["O", "2a", 0.1119, 0, 0.9485], ["O", "2a", 0.6585, 0, 0.4212], ["N", "4b", 0.2124, 0.2989, 0.8346], ["N", "4b", 0.4633, 0.2734, 0.354]], "relaxed_in": "r²SCAN", "starting_structure": "a calculated one from the Materials Project"}, "values": {"largest_r_pm_per_V": 1.4, "largest_n3r_pm_per_V": 9.33, "largest_n3r_over_the_permittivity_along_the_field_pm_per_V": 1.35, "of_the_largest_r": {"light_polarised": "at θ = 73° from z and φ = 0° from x", "field": "at θ = 36° from z and φ = 0° from x", "electrons_part_pm_per_V": 0.8, "ions_part_pm_per_V": 0.6, "clamped_permittivity_along_the_field": 6.96, "vibrations_that_give_most": [{"frequency_cm-1": 251, "part_pm_per_V": 0.41, "kinetic_energy": "45% on O, 34% on N and 18% on Ge"}, {"frequency_cm-1": 195, "part_pm_per_V": 0.38, "kinetic_energy": "61% on O, 15% on Si and 15% on N"}, {"frequency_cm-1": 277, "part_pm_per_V": -0.19, "kinetic_energy": "39% on O, 30% on N, 20% on Ge and 12% on Si"}]}, "r_pm_per_V": {"r13": 1.13, "r33": -0.76, "r51": 0.63, "r11": 0.5, "r23": 0.48, "r42": 0.48, "r62": -0.4, "r21": -0.29, "r53": 0.29, "r31": 0.02}, "electrons_parts_pm_per_V": {"r13": 0.44, "r33": -0.75, "r51": 0.43, "r11": 0.5, "r23": 0.58, "r42": 0.52}, "ions_parts_pm_per_V": {"r13": 0.69, "r33": -0.01, "r51": 0.21, "r11": 0.0, "r23": -0.1, "r42": -0.04}, "refractive_indices_for_light_polarised": {"along b": 1.816, "at θ = 84° from z and φ = 0° from x": 1.882, "at θ = 6° from z and φ = 180° from x": 1.922}}, "ground_state": {"method": "r²SCAN", "program": "dft", "energy_above_hull_meV_per_atom": 51, "magnetic_order": "none"}, "notes_on_the_results": {"notes": ["The electrons' response keeps r²SCAN's own gap, which is about 4.2 eV on its k-mesh, though a mesh can miss the band edges. The cell is clamped, as above its acoustic resonances, so the part that a piezoelectric strain adds is left out.", "The product n³r is largest for about the same light and field as r.", "The ratio of n³r to the clamped permittivity along the field is largest for about the same light and field as r."]}, "run_times": {"this_property": ["r²SCAN DFPT Raman tensors and χ⁽²⁾ with their ground state (10 atoms, 36 k-points, 80-point k-mesh for the density and further k-points of its own for the field's response): 72 s on 16 vCPUs (Intel Xeon).", "r²SCAN DFPT Γ-point phonons, permittivity and Born charges with their ground state (10 atoms, 72 k-points, further k-points of its own for the field's response): 46 s on 4 vCPUs (Intel Xeon 6975P-C).", "Together these used 22 vCPU-minutes."]}}